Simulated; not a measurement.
{"formula": "Zn2Sc2O5", "space_group": "R3m", "property": "elastic stiffness", "method": {"name": "r²SCAN, from the stresses under strains of about 1% with the atoms relaxed, at 0 K", "program": "dft", "known_error": "In our tests of r²SCAN on semiconductors and insulators without moments, the bulk modulus was typically 6% from the measured one (167 crystals), and the shear modulus 4%, mostly too high (57)."}, "notes": ["The constants are the independent ones, in Voigt's notation, with x along a and y in the plane of a and b.", "The first three moduli are a polycrystal's, as Hill's means of Reuss's and Voigt's bounds, and they give the sound speeds and the Debye temperature. The hydrostatic bulk modulus is a single crystal's, in the limit of zero pressure. The minimum conductivity is Cahill's estimate of what vibrations alone would carry in the same solid fully disordered, at high temperature, and isn't the crystal's.", "An elastically stable crystal can still have unstable vibrations.", "The remaining notes are on the crystal's structure and ground state.", "The gap in r²SCAN is typically 20 to 30% too narrow, by our tests."], "structure": {"cell": {"a": 3.341, "c": 34.065}, "sites": [["Zn", "3a", 0, 0, 0], ["Zn", "3a", 0, 0, 0.1607], ["Sc", "3a", 0, 0, 0.4138], ["Sc", "3a", 0, 0, 0.5801], ["O", "3a", 0, 0, 0.0808], ["O", "3a", 0, 0, 0.2181], ["O", "3a", 0, 0, 0.3516], ["O", "3a", 0, 0, 0.4765], ["O", "3a", 0, 0, 0.9427]], "relaxed_in": "r²SCAN", "starting_structure": "a calculated one from the Alexandria database"}, "values": {"bulk_modulus_GPa": 161, "shear_modulus_GPa": 55.6, "young_modulus_GPa": 150, "poisson_ratio": 0.35, "elastically_stable": true, "elastic_constants_GPa": {"C11": 259, "C12": 159, "C13": 92.4, "C33": 255, "C44": 47.6, "C14": -2.2}, "density_g_per_cm3": 4.55, "hydrostatic_bulk_modulus_GPa": 160, "bulk_modulus_bounds_GPa": [160, 162], "shear_modulus_bounds_GPa": [53.7, 57.6], "universal_anisotropy_index": 0.38, "bulk_over_shear_modulus": 2.9, "young_moduli_along_x_y_z_GPa": [155, 155, 214], "linear_compressibilities_along_x_y_z_per_TPa": [1.82, 1.82, 2.61], "longitudinal_sound_speed_km_per_s": 7.19, "transverse_sound_speed_km_per_s": 3.5, "mean_sound_speed_km_per_s": 3.93, "debye_temperature_K": 508, "minimum_lattice_thermal_conductivity_W_per_m_K": 1.5}, "ground_state": {"method": "r²SCAN", "program": "dft", "energy_above_hull_meV_per_atom": 106, "magnetic_order": "none"}, "run_times": {"this_property": ["r²SCAN relaxation in a fixed cell for the elastic constants, 5 runs (9 atoms, 196 k-points): from 9 s (1 step) to 62 s (4 steps) on 4 vCPUs, summing to 2.5 min."]}}